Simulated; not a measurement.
{"formula": "CaTe2F10", "space_group": "C2/c", "property": "band gap", "method": {"name": "HSE06, without phonons or spin–orbit coupling, but for the values that name the coupling", "program": "dft"}, "notes": ["HSE06's band edges were sought on its k-mesh, at points where the ground state's bands lie at or near their edges, and where its own levels pointed to a narrower gap. So a place that symmetry doesn't fix is usually taken from those bands, and is only rough.", "The change that spin–orbit coupling makes to the gap is from HSE06 made self-consistent with it.", "Coordinates of k are in the reciprocal axes of the conventional cell."], "caution": "The crystal's structure or ground state is in some doubt; see the notes after the results.", "values": {"band_gap_eV": 6.78, "gap_type": "indirect", "valence_top_at": "near k = (0, 0.4, 0)", "conduction_bottom_at": "near k = (0.33, 0, −0.23)", "least_direct_gap_eV": 6.93, "least_direct_gap_at": "near k = (0.33, 0, −0.23)", "band_gap_with_spin_orbit_eV": 6.68, "least_direct_gap_with_spin_orbit_eV": 6.83}, "structure": {"cell": {"a": 17.511, "b": 4.269, "c": 10.123, "beta": 111.02}, "sites": [["Ca", "4e", 0, 0.1287, 0.25], ["Te", "8f", 0.1538, 0.4985, 0.549], ["F", "8f", 0.0612, 0.227, 0.511], ["F", "8f", 0.0658, 0.3386, 0.8614], ["F", "8f", 0.0939, 0.3029, 0.1593], ["F", "8f", 0.1733, 0.167, 0.429], ["F", "8f", 0.1978, 0.2177, 0.706]], "relaxed_in": "r²SCAN+rVV10", "starting_structure": "a calculated one from the Open Quantum Materials Database"}, "ground_state": {"method": "r²SCAN+rVV10", "program": "dft", "energy_above_hull_meV_per_atom": 9, "band_gap_eV": 5.8, "band_gap_with_spin_orbit_eV": 5.7, "magnetic_order": "none"}, "notes_on_the_results": {"notes": ["The remaining notes are on the crystal's structure and ground state.", "The crystal's relaxation moved far from the starting structure."], "on_the_method": {"known_error": "In our tests on 19 halides to which it gave over 6 eV, HSE06 was 2 eV narrower than the measured gap on average."}}, "run_times": {"this_property": ["HSE06 single point with band energies, 2 runs (26 atoms): 13 s (15 k-points, bands at 1 k-point) and 27 s (20 k-points, bands at 7 k-points) on 16 vCPUs (AMD EPYC).", "HSE06+SOC single point with band energies (26 atoms, 15 k-points, bands at 1 k-point): 47 s on 32 vCPUs (AMD EPYC).", "Together these used 36 vCPU-minutes."]}}